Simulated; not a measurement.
{"formula": "PbZrO3", "space_group": "Pbam", "property": "point defect", "of": {"defect": "interstitial O"}, "method": {"name": "r²SCAN supercell at one k-point, searched from several starting structures in PBEsol, relaxed in VASP, given its energies by single points in our DFT code, corrected for its size, and set against HSE06's band edges, with VASP's changes of energy in a larger supercell of 160 atoms", "program": "VASP 6.6.1 for the supercells' structures, with our DFT code for their energies, our DFT code for the band edges and the permittivity, and pydefect 0.10.1 for the correction", "known_error": "This sort of defect wasn't checked systematically, but donors' levels deeper than 0.1 eV were 0.4 eV from measured ones on average, and anion vacancies' 0.6 eV; formation energies were 0.5 eV off for Schottky and Frenkel pairs, nearly all in halides, and a like calculation of neutral oxygen vacancies was 0.8 eV off; those tests had no larger supercell. All those tests but the oxygen vacancies' had VASP's energies for the supercells, and not our DFT code's. The cells weren't relaxed again in our DFT code, which would usually change the energies only slightly. A capture's relaxation and emission peak are more sensitive to that."}, "notes": ["Charges from +2 to −2 were calculated, in a supercell of 80 atoms whose images lie 10.1 Å apart. There, at one mean-value k-point, away from Γ, VASP relaxed 59 defect structures with PBEsol, and then, with r²SCAN, the best at each charge that the defect held. A relaxation stops, often at its first step in the second functional, once it is predicted to gain under 4 meV more in the first or 8 meV in the second, and that gain is counted. One that runs out of steps may have up to 50 meV left. The size correction (after Kumagai and Oba) uses a static permittivity of 45 to 153 by axis.", "Each charge's spin was chosen at a k-point that splits degenerate levels, and in PBEsol unless another came close there, so a higher one may be the true one. Only its likeliest places were calculated, so a lower one may have been missed. Only the nearest neighbours are listed, so longer bonds may be left out. In such a compound of Pb, HSE06's gap may be too wide as well as too narrow, and the levels' depths err with it. The edges' error also passes into the formation energies of charged states, and of those with a shallow or localised carrier.", "The remaining notes are on the crystal's structure and ground state.", "The gap in r²SCAN is typically 20 to 30% too narrow, by our tests.", "With spin–orbit coupling a gap in r²SCAN is usually too narrow, so it needn't be nearer the real one than the gap without."], "caution": "Some of these results are doubtful; see the notes after them.", "structure": {"cell": {"a": 5.917, "b": 11.825, "c": 8.221}, "sites": [["Pb", "4g", 0.2027, 0.1302, 0], ["Pb", "4h", 0.1936, 0.1243, 0.5], ["Zr", "8i", 0.2397, 0.3762, 0.2504], ["O", "4e", 0, 0, 0.2964], ["O", "4f", 0, 0.5, 0.269], ["O", "4g", 0.1987, 0.9031, 0], ["O", "4h", 0.2233, 0.8444, 0.5], ["O", "8i", 0.0328, 0.2383, 0.2205]], "relaxed_in": "r²SCAN", "starting_structure": "a measured one from the Crystallography Open Database"}, "values": {"host_band_gap_eV": 3.86, "stable_charges": [2, 0, -2], "transition_levels": [{"charges": "+2/0", "above_valence_band_eV": 0.7, "below_conduction_band_eV": 3.16}, {"charges": "0/-2", "above_valence_band_eV": 1.37, "below_conduction_band_eV": 2.49}], "formation_energy_with_fermi_level_at_valence_band_top_eV": {"+2": 0.39, "+1": 1.54, "0": 1.79, "-2": 4.52}, "formation_energy_with_fermi_level_in_mid_gap_eV": 0.66, "growth_for_these_energies": {"favours_the_defect": "most", "chemical_potentials_from_elements_at_0_K_eV": {"O": -1.1}, "in_equilibrium_with": ["the phases into which the crystal would decompose, in its place", "O₂ gas at 1000 K and 1 bar"]}, "opposite_growth": {"chemical_potentials_from_elements_at_0_K_eV": {"O": -2.5}, "in_equilibrium_with": ["the phases into which the crystal would decompose, in its place", "elemental Pb", "solid PbO from the Materials Project"], "adds_to_formation_energy_eV": 1.4}, "capture_of_a_carrier": {"charge_before": 2, "captures": "electron", "zero_phonon_line_eV": 2.7, "relaxation_energy_eV": null, "mean_phonon_energy_meV": null, "huang_rhys_factor": null, "classical_barrier_to_nonradiative_capture_eV": null, "emission_peak_if_radiative_eV": null, "emission_width_at_300_K_eV": null}}, "ground_state": {"method": "r²SCAN", "program": "our DFT code", "energy_above_hull_meV_per_atom": 34, "magnetic_order": "none"}, "notes_on_the_results": {"notes": ["From another starting structure this defect rearranged the whole cell, so a lower form exists, its energies are upper limits, and its levels may be wrong.", "Aligned by the mean electrostatic potential, HSE06's valence-band top lies 0.44 eV below r²SCAN's, and its conduction-band bottom 0.14 eV above r²SCAN's, whose gap is 3.27 eV with the supercell's settings. These values leave out spin–orbit coupling, which narrows the ground state's gap by 0.29 eV. Unless it is said below, a deep level stays put while those edges move, so its depth changes by that edge's shift.", "The formation energies and levels are from single points in our DFT code with r²SCAN, at the same k-point, on the structures that VASP relaxed: the perfect cell's and the defect's at charges of +2, +1, 0, −1 and −2, and also as the trapped hole distorts it. The elements' energies are our DFT code's too, as the chemical potentials are. The structures, the spins, the orbitals that decide which states count, the changes in the larger supercell and the relaxation that follows a capture are VASP's. So are r²SCAN's own gap and band edges above.", "With r²SCAN, VASP also relaxed the states that are stable or nearly so in a larger supercell, of 160 atoms whose images lie 14.4 Å apart, and corrected them likewise. That changed their energies by +0.15 eV at +2, +0.05 eV at +1, 0.00 eV at 0, +0.06 eV at −1, +0.10 eV at −1 with the hole trapped and +0.05 eV at −2. The results include those changes, while the structures, the relaxation that follows a capture and any other state's energy are the first cell's. Counting from the valence-band top, the first cell alone gave (+2/0) at 0.78 eV; (0/−2) at 1.34 eV.", "The level (+2/0) takes more than one electron at once (negative U), and there the charge +1 lies 0.45 eV higher. The level (0/−2) takes more than one electron at once (negative U), and there the charge −1 lies 0.26 eV higher with its hole self-trapped (and its self-interaction taken out).", "At a charge of −2, it has 2 Zr at 2.15 Å, 2 Pb at 2.30 to 2.37 Å and 3 O at 2.35 to 2.53 Å, and one O atom has moved 0.7 Å away from it. At a charge of 0, it has 1 O at 1.50 Å, and one O atom has moved 0.8 Å away from it. At a charge of +2, it has 1 Pb at 2.06 Å, 2 Zr at 2.14 to 2.25 Å and 1 O at 2.29 Å, and one O atom has moved 1.1 Å away from it.", "These energies put the crystal 34 meV per atom above its competing phases of other formulas, so it is taken as level with them, which narrows the chemical potentials' range or fixes them. From its element at 0 K, whatever else that would form, it costs 1.10 eV less.", "At a charge of +2 the defect can capture an electron from the conduction-band bottom, which frees 2.70 eV. The energy that the atoms then give to phonons is too sensitive to the small forces that were left on the initial structure, so it isn't given, and nor is what follows from it. Any error in HSE06's gap passes into these energies. This capture is at the level (+2/+1), 1.15 eV above the valence-band top and 2.70 eV below the conduction-band bottom. That isn't among the levels above, since the state at a charge of +1 misses being stable by 0.45 eV where it comes nearest. In that state, with one unpaired electron and 69% of the atoms' spin on two O and one Pb, it has 2 Zr at 2.09 to 2.17 Å, 1 Pb at 2.20 Å and 1 O at 2.22 Å, and one O atom has moved 1.2 Å away from it.", "At a charge of −2 at least one starting structure didn't settle, or rearranged the whole cell, and is left out.", "With the Fermi level at the valence-band top, the formation energy is 3.42 eV at a charge of −1. By these runs that charge is never stable.", "O₂ is taken as no richer than at 1000 K and 1 bar, and all else is at 0 K. With the Fermi level less than 1.60 eV below the conduction-band bottom its energy is below zero, so it would form until it had pushed the Fermi level back.", "The remaining notes are on the crystal's structure and ground state.", "The ground state's band edges weren't searched for again with spin–orbit coupling, so its gap with that may be too wide."]}, "run_times": {"this_property": ["Our DFT code, r²SCAN single point, 8 runs: from 17 s (40 atoms, 16 k-points) to 96 s (81 atoms, 1 k-point, charged cell) on 4 vCPUs, summing to 7.6 min.", "Our DFT code, HSE06 single point with band energies (40 atoms, 18 k-points, bands at 5 k-points): 3.3 min on 32 vCPUs (AMD EPYC).", "Our DFT code, r²SCAN single point with band energies (40 atoms, 32 k-points, bands at 4 k-points): 9 s on 16 vCPUs (AMD EPYC).", "Our DFT code, r²SCAN single point with band energies (40 atoms, 32 k-points, bands at 12 k-points): 2.7 min on 4 vCPUs (Intel Xeon).", "Our DFT code, r²SCAN DFPT Γ-point phonons, permittivity and Born charges with their ground state (40 atoms, 16 k-points, further k-points of its own for the field's response): 2.6 min on 16 vCPUs (AMD EPYC).", "Our DFT code, r²SCAN DFPT Γ-point phonons with their ground state (40 atoms, 72 k-points): 5.9 min on 16 vCPUs (AMD EPYC).", "pydefect, finite-size charge corrections, 59 runs: 2 to 6 s each on 4 vCPUs, summing to 2.7 min.", "Its runs, timed or not, include those on the perfect crystal, and any on an element, but not those behind its hull of competing phases."]}}